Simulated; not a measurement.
{"formula": "Fe2ScF9", "space_group": "P-3m1", "property": "surface energy and band edges", "of": {"face": "(0 0 0 1)", "termination": "half a plane of F, with Fe at 1.09 Å beneath it as cut"}, "method": {"name": "r²SCAN+U (U = 2.5 eV on Fe) on a slab, with HSE06 for the band edges that are marked so", "program": "dft", "known_error": "Magnets with a gap are untested, and on ten faces of other crystals ionisation energies were on average 0.8 eV too low in r²SCAN and 0.4 eV off in HSE06, and up to 1.7 and 1.1 too low. No slab in those tests had a U."}, "notes": ["The slab was started in the crystal's magnetic order, and no other was tried at the face.", "The band edges are the crystal's own, and leave out the face's states in the gap.", "The moments are sizes, for each element's outermost atoms, however deep those lie. Each is within a sphere whose radius is about 0.4 of its atom's shortest bond, so a change in that bond at the face changes the value by that alone.", "The cut leaves half of one plane on each side, and a face that ends in a whole plane can have very different values.", "The cut breaks 11.3 Fe–F (1.93 Å) bonds per nm², for the two new faces together.", "With a U, the d or f electrons at a face may have several states, and no other was sought.", "The slab is bare and stoichiometric. A learned potential (PET-OMat) chose its cut and starting positions, from which r²SCAN+U relaxed it, with its middle held. A reconstruction may have been missed.", "The remaining notes are on the crystal's structure and ground state.", "In our tests on five chlorides and bromides, the gap in r²SCAN with a U was up to 1.5 eV too narrow. We have tested no fluoride, whose gap may be several eV too narrow.", "r²SCAN+U can choose the wrong magnetic order, or give one to a crystal that really has none."], "caution": "Some of these results are doubtful; see the notes after them.", "values": {"surface_energy_J_per_m2": 0.86, "ionisation_energy_eV": 11.31, "electron_affinity_eV": 6.94, "ionisation_energy_hse06_eV": 12.33, "electron_affinity_hse06_eV": 6.62, "gap_at_face_eV": 2.42, "filled_surface_states_above_valence_top_eV": 1.96, "tensile_surface_stress_averaged_over_directions_N_per_m": -0.1, "outer_atoms_move_out_from_slab_middle_A": {"F": {"least": -1.09, "greatest": 0.47}}, "moment_within_spheres_of_topmost_atoms_μB": {"Fe": 3.8}, "their_moment_within_spheres_in_the_crystal_μB": {"Fe": 4.1}}, "structure": {"cell": {"a": 5.535, "c": 6.786}, "sites": [["Fe", "2d", "1/3", "2/3", 0.3394], ["Sc", "1a", 0, 0, 0], ["F", "3f", 0.5, 0, 0.5], ["F", "6i", 0.1702, 0.8298, 0.1729]], "relaxed_in": "r²SCAN+U (U = 2.5 eV on Fe)", "starting_structure": "a calculated one, made by putting other elements into a structure from the Materials Project or the Crystallography Open Database and relaxing it with the learned potential PET-OMat", "slab": {"atoms": 72, "thickness_A": 20.4, "surface_cell": {"a": 5.53, "b": 9.59, "gamma": 90.0}}}, "ground_state": {"method": "r²SCAN+U", "program": "dft", "energy_above_hull_meV_per_atom": 12, "magnetic_order": "antiferromagnetic"}, "notes_on_the_results": {"notes": ["Relaxing moves F atoms by up to 1.6 Å, so the values are of a face that has rearranged, and may no longer end as it was cut.", "The surface stress isn't converged with thickness: a thinner slab gives -0.4 N/m."]}, "run_times": {"this_property": ["The learned potential PET-OMat, first guess at the structure, which DFT may not use (12 atoms): 8 s on 4 vCPUs (AMD EPYC).", "The learned potential PET-OMat, screening and relaxations of candidate slabs, 3 runs (at most 96 atoms): from 2.0 min (1 face) to 11 min (13 faces) on 16 vCPUs (AMD EPYC), summing to 16 min.", "r²SCAN+U relaxation in a fixed cell, 8 runs (spin-polarised, cell with vacuum): from 45 s (36 atoms, 9 k-points, 6 steps) to 5.0 min (120 atoms, 4 k-points, 9 steps) on 16 vCPUs (AMD EPYC), summing to 17 min.", "r²SCAN+U single point, 14 runs (spin-polarised): from 16 s (24 atoms, 48 k-points) to 2.7 min (120 atoms, 6 k-points, cell with vacuum) on 16 vCPUs (AMD EPYC), summing to 13 min.", "r²SCAN+U single point (12 atoms, 72 k-points, spin-polarised): 21 s on 4 vCPUs (AMD EPYC).", "r²SCAN+U single point with band energies, 4 runs (spin-polarised, cell with vacuum): from 2.6 min (60 atoms, 12 k-points, bands at 29 k-points) to 6.5 min (120 atoms, 6 k-points, bands at 17 k-points) on 16 vCPUs (AMD EPYC), summing to 18 min.", "r²SCAN+U single point with band energies (12 atoms, 36 k-points, bands at 1 k-point, spin-polarised): 9 s on 4 vCPUs (AMD EPYC).", "HSE06 single point with band energies (12 atoms, 36 k-points, bands at 1 k-point, spin-polarised): 22 s on 16 vCPUs (AMD EPYC).", "HSE06 single point, 4 runs (spin-polarised, cell with vacuum): from 86 s (36 atoms, 6 k-points) to 4.6 min (72 atoms, 4 k-points) on 16 vCPUs (AMD EPYC), summing to 14 min.", "Together these used 21 vCPU-hours.", "These runs were for 4 cuts of its faces together."]}}